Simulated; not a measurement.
{"series": "added I (1/2 for each (1×1) cell), on bare close-packed faces of the class: metal", "what_changes": "the material, and with it the slab's cell and thickness", "about": "These values are gathered from the members' own records, and the series may have further members that aren't given here. A pair of members is compared in the methods that have both. The methods disagree on it if two put it in opposite orders, each by more than any stated margin, and it's otherwise too close to tell if one is within that margin. Signs are counted likewise. A percentage is null where the mean size is within the margin. Agreement between methods doesn't show that they're right.", "quantities": [{"quantity": "the mean energy of 1/2 I₂(g) → I(surface), in eV", "methods_and_checks": ["r²SCAN+rVV10, on the lowest structures that a search on learned potentials and DFT's relaxations found. A mean or a change counts from the starting surface. RPBE and rev-vdW-DF2 are single points on the r²SCAN+rVV10 structures and lattice, and of those only rev-vdW-DF2 has dispersion. The cell keeps the untreated lattice, so a modified layer can be strained. Energies have no zero-point, thermal or spin–orbit terms, and none is a barrier. Against measurements, r²SCAN+rVV10 overbound atoms on metals by a mean 12% of their bonds (28% for halogens), where RPBE erred by 5%, and its shifts of levels were off by 38%. Both missed our marks."], "members": [{"member": "bare Ag(111), at 6.9 per nm²", "note": "Back bonds broken in the cell: 12. Added atoms that lie beneath a neighbour: 0. Atoms other than H, N, O, S and halogens that lie over 1.2 Å from the starting places that they best match: 2 Ag (up to 4.0 Å; 2 lifted by over 1.5 Å, and at most 2.4). New bonds among the surface's own atoms: 2 Ag–Ag.", "r²SCAN+rVV10": -1.41, "RPBE": -0.65, "rev-vdW-DF2": -1.16}, {"member": "bare Al(111), at 7.3 per nm²", "note": "Back bonds broken in the cell: 9. Added atoms that lie beneath a neighbour: 2. Atoms other than H, N, O, S and halogens that lie over 1.2 Å from the starting places that they best match: 1 Al (up to 6.3 Å; 1 lifted by over 1.5 Å, and at most 4.4).", "r²SCAN+rVV10": -1.39, "RPBE": -0.96, "rev-vdW-DF2": -1.32}, {"member": "bare Cu(111), at 9.1 per nm²", "note": "Back bonds broken in the cell: 9. Added atoms that lie beneath a neighbour: 1. Atoms other than H, N, O, S and halogens that lie over 1.2 Å from the starting places that they best match: 1 Cu (up to 4.7 Å; 1 lifted by over 1.5 Å, and at most 4.5).", "r²SCAN+rVV10": -1.34, "RPBE": -0.67, "rev-vdW-DF2": -1.14}, {"member": "bare Ir(111), at 7.9 per nm²", "note": "The added atoms lie on the surface, and break none of its back bonds. Of the added I, 3 pairs lie only 3.16 to 3.30 Å apart, against 2.67 in I₂(g). That is beyond our limit for a bond, and they may be partly bonded or only crowded.", "r²SCAN+rVV10": -1.5, "RPBE": -0.58, "rev-vdW-DF2": -1.29}, {"member": "bare Pd(111), at 7.6 per nm²", "note": "Back bonds broken in the cell: 8. Added atoms that lie beneath a neighbour: 0. Atoms other than H, N, O, S and halogens that lie over 1.2 Å from the starting places that they best match: 1 Pd (up to 4.5 Å; 1 lifted by over 1.5 Å, and at most 2.4). New bonds among the surface's own atoms: 1 Pd–Pd. Its own record lists a doubt.", "r²SCAN+rVV10": -1.58, "RPBE": -0.78, "rev-vdW-DF2": -1.41}, {"member": "bare Pt(111), at 7.5 per nm²", "note": "Back bonds broken in the cell: 9. Added atoms that lie beneath a neighbour: 1. Atoms other than H, N, O, S and halogens that lie over 1.2 Å from the starting places that they best match: 1 Pt (up to 5.4 Å; 1 lifted by over 1.5 Å, and at most 2.8). New bonds among the surface's own atoms: 1 Pt–Pt. Its own record lists a doubt.", "r²SCAN+rVV10": -1.47, "RPBE": -0.68, "rev-vdW-DF2": -1.27}, {"member": "bare Rh(111), at 8.0 per nm²", "note": "The added atoms lie on the surface, and break none of its back bonds. Of the added I, 6 pairs lie only 3.06 to 3.31 Å apart, against 2.67 in I₂(g). That is beyond our limit for a bond, and they may be partly bonded or only crowded. Its own record lists a doubt.", "r²SCAN+rVV10": -1.64, "RPBE": -0.72, "rev-vdW-DF2": -1.44}, {"member": "bare Ru(0001), at 7.9 per nm²", "note": "The added atoms lie on the surface, and break none of its back bonds. Of the added I, 2 pairs lie only 3.13 to 3.29 Å apart, against 2.67 in I₂(g). That is beyond our limit for a bond, and they may be partly bonded or only crowded. DFT also reached a lower structure, which doesn't count, as I had come off it. The lowest that doesn't count lies 0.51 eV a cell below this one (5% of the first reaction's size).", "r²SCAN+rVV10": -1.86, "RPBE": -0.94, "rev-vdW-DF2": -1.67}], "agreement": {"margin": 0.03, "all methods": {"on_each_member's_sign": {"agree": 8, "disagree": 0}, "on_each_pair's_order": {"agree": 15, "disagree": 7, "too_close_to_tell": 6}}, "RPBE against r²SCAN+rVV10": {"on_each_member's_sign": {"agree": 8, "disagree": 0}, "on_each_pair's_order": {"agree": 15, "disagree": 7, "too_close_to_tell": 6}, "mean_difference": 0.776, "mean_absolute_difference_as_percent_of_the_mean_size": 50.9, "mean_absolute_difference_in_changes_between_members_as_percent_of_their_mean_size": 95.2}, "rev-vdW-DF2 against r²SCAN+rVV10": {"on_each_member's_sign": {"agree": 8, "disagree": 0}, "on_each_pair's_order": {"agree": 22, "disagree": 1, "too_close_to_tell": 5}, "mean_difference": 0.186, "mean_absolute_difference_as_percent_of_the_mean_size": 12.2, "mean_absolute_difference_in_changes_between_members_as_percent_of_their_mean_size": 27.4}}}, {"quantity": "the change of the work function, in eV", "methods_and_checks": [{"for": ["bare Ag(111), at 6.9 per nm²", "bare Al(111), at 7.3 per nm²", "bare Cu(111), at 9.1 per nm²", "bare Pd(111), at 7.6 per nm²", "bare Pt(111), at 7.5 per nm²"], "about": "r²SCAN+rVV10, on the lowest structures that a search on learned potentials and DFT's relaxations found. A mean or a change counts from the starting surface. RPBE and rev-vdW-DF2 are single points on the r²SCAN+rVV10 structures and lattice, and of those only rev-vdW-DF2 has dispersion. The cell keeps the untreated lattice, so a modified layer can be strained. Energies have no zero-point, thermal or spin–orbit terms, and none is a barrier. Against measurements, r²SCAN+rVV10 overbound atoms on metals by a mean 12% of their bonds (28% for halogens), where RPBE erred by 5%, and its shifts of levels were off by 38%. Both missed our marks. A rebuilt layer's shift of levels depends on the structure that its search ended in, which all the methods share. In 76 such layers a second search moved it by a mean 22% (0.24 eV) in r²SCAN+rVV10, and by up to 2 eV, with a change of sign. It moved 78 plain overlayers' shifts by a mean 4%, and seven of those by 0.05 to 0.5 eV."}, {"for": ["bare Ir(111), at 7.9 per nm²", "bare Rh(111), at 8.0 per nm²", "bare Ru(0001), at 7.9 per nm²"], "about": "r²SCAN+rVV10, on the lowest structures that a search on learned potentials and DFT's relaxations found. A mean or a change counts from the starting surface. RPBE and rev-vdW-DF2 are single points on the r²SCAN+rVV10 structures and lattice, and of those only rev-vdW-DF2 has dispersion. The cell keeps the untreated lattice, so a modified layer can be strained. Energies have no zero-point, thermal or spin–orbit terms, and none is a barrier. Against measurements, r²SCAN+rVV10 overbound atoms on metals by a mean 12% of their bonds (28% for halogens), where RPBE erred by 5%, and its shifts of levels were off by 38%. Both missed our marks."}], "members": [{"member": "bare Ag(111), at 6.9 per nm²", "r²SCAN+rVV10": 1.05, "RPBE": 1.02, "rev-vdW-DF2": 0.82}, {"member": "bare Al(111), at 7.3 per nm²", "r²SCAN+rVV10": 1.2, "RPBE": 1.19, "rev-vdW-DF2": 1.18}, {"member": "bare Cu(111), at 9.1 per nm²", "r²SCAN+rVV10": 1.42, "RPBE": 1.37, "rev-vdW-DF2": 1.19}, {"member": "bare Ir(111), at 7.9 per nm²", "r²SCAN+rVV10": -1.08, "RPBE": -1.09, "rev-vdW-DF2": -1.2}, {"member": "bare Pd(111), at 7.6 per nm²", "note": "Its own record lists a doubt.", "r²SCAN+rVV10": 0.48, "RPBE": 0.41, "rev-vdW-DF2": 0.17}, {"member": "bare Pt(111), at 7.5 per nm²", "note": "Its own record lists a doubt.", "r²SCAN+rVV10": -0.68, "RPBE": -0.66, "rev-vdW-DF2": -0.81}, {"member": "bare Rh(111), at 8.0 per nm²", "note": "Its own record lists a doubt.", "r²SCAN+rVV10": -0.82, "RPBE": -0.83, "rev-vdW-DF2": -0.98}, {"member": "bare Ru(0001), at 7.9 per nm²", "r²SCAN+rVV10": -0.65, "RPBE": -0.65, "rev-vdW-DF2": -0.78}], "agreement": {"margin": 0.03, "all methods": {"on_each_member's_sign": {"agree": 8, "disagree": 0}, "on_each_pair's_order": {"agree": 26, "disagree": 0, "too_close_to_tell": 2}}, "RPBE against r²SCAN+rVV10": {"on_each_member's_sign": {"agree": 8, "disagree": 0}, "on_each_pair's_order": {"agree": 27, "disagree": 0, "too_close_to_tell": 1}, "mean_difference": -0.02, "mean_absolute_difference_as_percent_of_the_mean_size": 2.7, "mean_absolute_difference_in_changes_between_members_as_percent_of_their_mean_size": 2.8}, "rev-vdW-DF2 against r²SCAN+rVV10": {"on_each_member's_sign": {"agree": 8, "disagree": 0}, "on_each_pair's_order": {"agree": 26, "disagree": 0, "too_close_to_tell": 2}, "mean_difference": -0.166, "mean_absolute_difference_as_percent_of_the_mean_size": 18.0, "mean_absolute_difference_in_changes_between_members_as_percent_of_their_mean_size": 8.6}}}]}